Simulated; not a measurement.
{"series": "Ions by the loss of Br from InBrₙ, in the gas", "what_changes": "the number of Br ligands, n", "about": "These values are gathered from the members' own records, and the series may have further members that aren't given here. A pair of members is compared in the methods that have both. The methods disagree on it if two put it in opposite orders, each by more than any stated margin, and it's otherwise too close to tell if one is within that margin. Signs are counted likewise. A percentage is null where the mean size is within the margin. Agreement between methods doesn't show that they're right.", "quantities": [{"quantity": "the threshold at 0 K of dissociative attachment, with the electron on what is lost, in eV", "methods_and_checks": ["A threshold is the least energy that an electron has to bring for the parts at rest, with no barrier or resonance calculated, and a negative one means that the step gives out energy. Single points in PySCF, in a triple-zeta basis with diffuse functions (quadruple zeta for CCSD(T)), on ωB97X-D3(BJ) structures, with a shared spin–orbit shift and, unless the value is vertical, zero-point energy. A member may never have been made. Each ion has the lowest form that any start reached. Other isomers weren't searched for, and may lie lower. Thresholds of attachment aren't checked against measurements."], "members": [{"member": "e⁻ + InBr → In + Br⁻", "ωB97M-V": 0.54, "PBE0-D3(BJ)": 0.6, "r²SCAN-D4": 0.61, "B2GP-PLYP-D3(BJ)": 0.68, "CCSD(T)": 0.56}, {"member": "e⁻ + InBr2 → InBr + Br⁻", "ωB97M-V": -1.85, "PBE0-D3(BJ)": -1.72, "r²SCAN-D4": -1.66, "B2GP-PLYP-D3(BJ)": -1.85, "CCSD(T)": -1.91}, {"member": "e⁻ + InBr3 → InBr2 + Br⁻", "ωB97M-V": -0.13, "PBE0-D3(BJ)": -0.16, "r²SCAN-D4": -0.21, "B2GP-PLYP-D3(BJ)": -0.12, "CCSD(T)": -0.11}], "agreement": {"margin": 0.05, "all methods": {"on_each_member's_sign": {"agree": 3, "disagree": 0}, "on_each_pair's_order": {"agree": 3, "disagree": 0}}, "PBE0-D3(BJ) against ωB97M-V": {"on_each_member's_sign": {"agree": 3, "disagree": 0}, "on_each_pair's_order": {"agree": 3, "disagree": 0}, "mean_difference": 0.0533, "mean_absolute_difference_as_percent_of_the_mean_size": 8.7, "mean_absolute_difference_in_changes_between_members_as_percent_of_their_mean_size": 6.7}, "r²SCAN-D4 against ωB97M-V": {"on_each_member's_sign": {"agree": 3, "disagree": 0}, "on_each_pair's_order": {"agree": 3, "disagree": 0}, "mean_difference": 0.06, "mean_absolute_difference_as_percent_of_the_mean_size": 13.5, "mean_absolute_difference_in_changes_between_members_as_percent_of_their_mean_size": 11.3}, "B2GP-PLYP-D3(BJ) against ωB97M-V": {"on_each_member's_sign": {"agree": 3, "disagree": 0}, "on_each_pair's_order": {"agree": 3, "disagree": 0}, "mean_difference": 0.05, "mean_absolute_difference_as_percent_of_the_mean_size": 6.0, "mean_absolute_difference_in_changes_between_members_as_percent_of_their_mean_size": 5.9}, "CCSD(T) against ωB97M-V": {"on_each_member's_sign": {"agree": 3, "disagree": 0}, "on_each_pair's_order": {"agree": 3, "disagree": 0}, "mean_difference": -0.00667, "mean_absolute_difference_as_percent_of_the_mean_size": 4.0, "mean_absolute_difference_in_changes_between_members_as_percent_of_their_mean_size": 3.3}}}, {"quantity": "the threshold at 0 K of dissociative ionisation, in eV", "methods_and_checks": ["A threshold is the least energy that an electron has to bring for the parts at rest, with no barrier or resonance calculated, and a negative one means that the step gives out energy. Single points in PySCF, in a triple-zeta basis with diffuse functions (quadruple zeta for CCSD(T)), on ωB97X-D3(BJ) structures, with a shared spin–orbit shift and, unless the value is vertical, zero-point energy. A member may never have been made. Each ion has the lowest form that any start reached. Other isomers weren't searched for, and may lie lower. The check that follows covers only the members that are marked as within it. On 16 measured thresholds of dissociative ionisation (of halomethanes, three hydrides and three carbonyls), ωB97M-V is off by a mean of 0.25 eV (2.1%), which passes the limit of 3% that was set beforehand, as do its trends."], "members": [{"member": "e⁻ + InBr → In⁺ + Br + 2 e⁻", "ωB97M-V": 9.54, "PBE0-D3(BJ)": 9.68, "r²SCAN-D4": 9.85, "B2GP-PLYP-D3(BJ)": 9.64, "CCSD(T)": 9.57}, {"member": "e⁻ + InBr2 → InBr⁺ + Br + 2 e⁻", "ωB97M-V": 10.6, "PBE0-D3(BJ)": 10.68, "r²SCAN-D4": 10.82, "B2GP-PLYP-D3(BJ)": 10.62, "CCSD(T)": 10.61}, {"member": "e⁻ + InBr3 → InBr2⁺ + Br + 2 e⁻", "ωB97M-V": 10.9, "PBE0-D3(BJ)": 10.94, "r²SCAN-D4": 11.05, "B2GP-PLYP-D3(BJ)": 10.92, "CCSD(T)": 10.96}], "agreement": {"margin": 0.05, "all methods": {"on_each_member's_sign": {"agree": 3, "disagree": 0}, "on_each_pair's_order": {"agree": 3, "disagree": 0}}, "PBE0-D3(BJ) against ωB97M-V": {"on_each_member's_sign": {"agree": 3, "disagree": 0}, "on_each_pair's_order": {"agree": 3, "disagree": 0}, "mean_difference": 0.0867, "mean_absolute_difference_as_percent_of_the_mean_size": 0.8, "mean_absolute_difference_in_changes_between_members_as_percent_of_their_mean_size": 7.4}, "r²SCAN-D4 against ωB97M-V": {"on_each_member's_sign": {"agree": 3, "disagree": 0}, "on_each_pair's_order": {"agree": 3, "disagree": 0}, "mean_difference": 0.227, "mean_absolute_difference_as_percent_of_the_mean_size": 2.2, "mean_absolute_difference_in_changes_between_members_as_percent_of_their_mean_size": 11.8}, "B2GP-PLYP-D3(BJ) against ωB97M-V": {"on_each_member's_sign": {"agree": 3, "disagree": 0}, "on_each_pair's_order": {"agree": 3, "disagree": 0}, "mean_difference": 0.0467, "mean_absolute_difference_as_percent_of_the_mean_size": 0.5, "mean_absolute_difference_in_changes_between_members_as_percent_of_their_mean_size": 5.9}, "CCSD(T) against ωB97M-V": {"on_each_member's_sign": {"agree": 3, "disagree": 0}, "on_each_pair's_order": {"agree": 3, "disagree": 0}, "mean_difference": 0.0333, "mean_absolute_difference_as_percent_of_the_mean_size": 0.3, "mean_absolute_difference_in_changes_between_members_as_percent_of_their_mean_size": 3.7}}}, {"quantity": "the threshold at 0 K of dissociative attachment, with the electron on what remains, in eV", "methods_and_checks": ["A threshold is the least energy that an electron has to bring for the parts at rest, with no barrier or resonance calculated, and a negative one means that the step gives out energy. Single points in PySCF, in a triple-zeta basis with diffuse functions (quadruple zeta for CCSD(T)), on ωB97X-D3(BJ) structures, with a shared spin–orbit shift and, unless the value is vertical, zero-point energy. A member may never have been made. Each ion has the lowest form that any start reached. Other isomers weren't searched for, and may lie lower. Thresholds of attachment aren't checked against measurements."], "members": [{"member": "e⁻ + InBr → In⁻ + Br", "note": "One determinant may give only part of the spin–orbit lowering of the free In⁻, so thresholds that produce it may be too high.", "ωB97M-V": 3.54, "PBE0-D3(BJ)": 3.49, "r²SCAN-D4": 3.49, "B2GP-PLYP-D3(BJ)": 3.68, "CCSD(T)": 3.52}, {"member": "e⁻ + InBr2 → InBr⁻ + Br", "ωB97M-V": 0.85, "PBE0-D3(BJ)": 0.94, "r²SCAN-D4": 1.02, "B2GP-PLYP-D3(BJ)": 0.89, "CCSD(T)": 0.81}, {"member": "e⁻ + InBr3 → InBr2⁻ + Br", "ωB97M-V": -0.2, "PBE0-D3(BJ)": -0.1, "r²SCAN-D4": -0.07, "B2GP-PLYP-D3(BJ)": -0.21, "CCSD(T)": -0.22}], "agreement": {"margin": 0.05, "all methods": {"on_each_member's_sign": {"agree": 3, "disagree": 0}, "on_each_pair's_order": {"agree": 3, "disagree": 0}}, "PBE0-D3(BJ) against ωB97M-V": {"on_each_member's_sign": {"agree": 3, "disagree": 0}, "on_each_pair's_order": {"agree": 3, "disagree": 0}, "mean_difference": 0.0467, "mean_absolute_difference_as_percent_of_the_mean_size": 5.2, "mean_absolute_difference_in_changes_between_members_as_percent_of_their_mean_size": 4.0}, "r²SCAN-D4 against ωB97M-V": {"on_each_member's_sign": {"agree": 3, "disagree": 0}, "on_each_pair's_order": {"agree": 3, "disagree": 0}, "mean_difference": 0.0833, "mean_absolute_difference_as_percent_of_the_mean_size": 7.6, "mean_absolute_difference_in_changes_between_members_as_percent_of_their_mean_size": 5.9}, "B2GP-PLYP-D3(BJ) against ωB97M-V": {"on_each_member's_sign": {"agree": 3, "disagree": 0}, "on_each_pair's_order": {"agree": 3, "disagree": 0}, "mean_difference": 0.0567, "mean_absolute_difference_as_percent_of_the_mean_size": 4.1, "mean_absolute_difference_in_changes_between_members_as_percent_of_their_mean_size": 4.0}, "CCSD(T) against ωB97M-V": {"on_each_member's_sign": {"agree": 3, "disagree": 0}, "on_each_pair's_order": {"agree": 3, "disagree": 0}, "mean_difference": -0.0267, "mean_absolute_difference_as_percent_of_the_mean_size": 1.7, "mean_absolute_difference_in_changes_between_members_as_percent_of_their_mean_size": 0.5}}}]}